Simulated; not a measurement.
{"formula": "Ca2InSbN", "space_group": "P4/mmm", "property": "optical response and colour of a metal", "method": {"name": "r²SCAN", "program": "dft", "known_error": "In our tests on 21 metals, its reflectance near 633 nm missed the measured one by 4 percentage points in the median, but by 19 to 28 in copper, TiN and AuAl₂, and in an earlier test by 38 in VN."}, "notes": ["The spectrum is that of independent particles, without local fields or spin–orbit coupling. The free electrons' damping isn't calculated, but taken as 0.1 eV. The transitions between bands are smeared by 0.1 eV, and their lifetimes, which would smooth peaks and dips, are left out.", "A reflectance is a flat surface's at normal incidence, and the colour is that of its mirror reflection in daylight. They and ε are means over polarisations. The film is free-standing and has that mean ε, and the sunlight is AM1.5G. The sphere is far smaller than the wavelength, and a value for a range is a mean over photon energy.", "The lowest plasmon is taken as the first energy at which ε₁ rises through zero with an ε₂ under 2, or under 5 if that zero is sharp. The strongest peak of energy loss can lie far higher."], "values": {"unscreened_plasma_energy_of_free_electrons_eV": 3.57, "least_unscreened_plasma_energy_over_polarisations_eV": 2.68, "polarisation_of_plasmon_and_onset": "along c", "lowest_plasmon_eV": 1.32, "interband_onset_eV": 1.27, "width_of_clear_window_above_plasmon_eV": 0.0, "reflectance_percent": {"450 nm": 56, "550 nm": 49, "633 nm": 41, "650 nm": 39}, "permittivity_at_633_nm": {"ε1": 15, "ε2": 11}, "interband_ε2": {"0.5 eV": 2.3, "0.75 eV": 3.9, "1 eV": 6.6, "1.25 eV": 11, "1.5 eV": 9.7, "2 eV": 12, "3 eV": 12, "5 eV": 8.6}, "colour_CIELAB": {"L*": 75, "a*": -2, "b*": -8, "C*": 8}, "sunlight_absorbed_by_an_opaque_piece_percent": 54, "daylight_through_a_10_nm_film_percent": 23, "width_of_hyperbolic_range_eV": 0.53, "absorption_of_a_small_sphere_in_water_um2_per_um3": {"400 to 700 nm": 12, "700 to 1350 nm": 8.0}, "mean_interband_ε2_from_800_to_2500_nm": 7.3}, "structure": {"cell": {"a": 4.903, "c": 4.619}, "sites": [["Ca", "2e", 0, 0.5, 0.5], ["In", "1a", 0, 0, 0], ["Sb", "1c", 0.5, 0.5, 0], ["N", "1b", 0, 0, 0.5]], "relaxed_in": "r²SCAN", "starting_structure": "a calculated one from the Alexandria database"}, "ground_state": {"method": "r²SCAN", "program": "dft", "energy_above_hull_meV_per_atom": 99, "magnetic_order": "none"}, "notes_on_the_results": {"notes": ["The free electrons' plasma energy is 3.57 eV (2.7 across c and 4.9 along c). The plasmon is given for light polarised along c, where the crystal conducts best. With the transitions between bands, the lowest plasmon lies at 1.32 eV, where that polarisation's ε₁ rises through zero and ε₂, with the free electrons' part, is 2.2. With such a loss a zero counts only if its width is under a fifth of its energy, and this one's width is 0.20 eV, which depends on the assumed damping. By axis, the lowest plasmons are: none under 8 eV (a zero at 0.56 eV is too damped) across c and 1.32 eV along c.", "Up to 8 eV, the mean ε₂ of the transitions between bands has local peaks of 13 at 1.4 eV and 23 at 2.6 eV. For light polarised along c, the ε₂ of the transitions between bands first reaches 1 at 1.27 eV. It is over 1 at the plasmon, so no clear window, in which it would stay under 1, opens there.", "At 633 nm, by axis, ε is 17 + 14i across c and 12 + 4.5i along c. Depending on the polarisation, it reflects 44% across c and 33% along c, a contrast of 12 points by the unrounded values.", "Between 0.5 and 5 eV, a small sphere of it in water absorbs with its most prominent peak at 1.19 eV, where its cross-section for each volume is 22 μm² per μm³ and ε is −3.5 + 2.1i for the polarisation that absorbs most. By 5 eV that cross-section has risen further, to 63. The sphere's plasmon needs ε₁ near −3.5 and a small ε₂.", "From 0.69 eV to 1.22 eV the crystal is hyperbolic: ε₁ is negative for one polarisation and positive for another, and in both larger in size than ε₂. The loss matters least at 0.90 eV, where ε is 14 + 8.8i across c and −17 + 3.3i along c. Its lower end is set by the positive ε₁, and just beyond it ε is 6.9 + 7.3i across c. Its upper end is set by the positive ε₁, and just beyond it ε is 16 + 16i across c."]}, "run_times": {"this_property": ["r²SCAN single point with independent-particle optics (5 atoms, 588 k-points, 294-point k-mesh for the optics, 69 bands, k·p interpolation between the k-points): 23 s on 4 vCPUs (AMD EPYC)."]}}